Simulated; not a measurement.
{"molecule": "TiCl3(OAc)", "what": "How (acetato)trichlorotitanium ionises, takes up an electron and breaks into ions, in the gas", "formula": "C2H3Cl3O2Ti", "ligands": {"OAc": "acetato"}, "about": "Each species is calculated as one molecule in vacuum, in its lowest form found. Molecules are chosen to fill series, and some have never been made.", "series": ["The ions of MCl3(OAc), in the gas", "The ions of TiCl3X, in the gas", "Ions by the loss of Cl from MCl3(OAc), in the gas", "Ions by the loss of Cl from TiCl3X, in the gas", "Ions by the loss of OAc from MCl3(OAc), in the gas", "Ions by the loss of X from TiCl3X, in the gas"], "method": {"program": "PySCF 2.15.1, with density fitting. Our own code converges most of its orbitals, by direct minimisation, moves the atoms, and does some of its sums in a faster order.", "structures": "Relaxed in ωB97X-D3(BJ) and def2-TZVP (def2-SVP on C and H past 12 atoms), with core potentials beyond Kr, and with diffuse s and p functions for an anion. Differences of its forces gave the harmonic vibrations. Hirshfeld's charges and spins rest on spherical, spin-restricted Hartree–Fock atoms in their ground configurations, with fractional fillings.", "search": "A neutral's shapes, conformers and spins were searched with the learned potential OrbMol-v2, and then with DFT. Each ion was relaxed in its likely spins, first in def2-SVP, from the neutral's structure, from forms that the potential proposed and, with up to 8 atoms, from stretched and bent ones. It's the lowest form that any start reached, even if its bonds changed. Other isomers weren't searched for, and may lie lower. For TiCl3(OAc)⁺, a low form with other bonds that the search had passed over was then tried in ωB97M-V. Whatever its spin, such a further form is given only if, with the shared terms, it's over 0.05 eV below the first in ωB97M-V, and below it in another functional too.", "energies": "Differences of single points on those structures, with all electrons and scalar relativity (X2C), in x2c-TZVPPall with diffuse s, p and d functions (on H, x2c-TZVPall with a diffuse s). Each electronic state is the lowest found in ωB97X-D3(BJ), and the other methods start from it. Open shells are unrestricted, and so is a singlet where that was found to lower it. The main method is ωB97M-V, whose VV10 term is added after convergence, and B2GP-PLYP is a double hybrid. Each species has the spin that is lowest in ωB97M-V, unless all three other functionals put another lower. PBE0, and r²SCAN more so, tend to spread a hole or an extra electron too widely, which makes such ions too stable. An anion counts only if it holds its electron, in ωB97M-V and at its own structure, since the energy of one that doesn't depends on the basis.", "CCSD(T)": "On BHandHLYP's determinant of the same state, in x2c-QZVPPall with diffuse s to f functions (on H, x2c-TZVPPall with diffuse s and p). The empty orbitals are cut to the natural ones with fillings over about 10⁻⁴, and MP2 adds the rest. The valence is correlated, with the outer core of groups 1 to 12 and the filled d shell of groups 13 and 14. It isn't extrapolated to a complete basis.", "shared_terms": "Every method's value includes the same spin–orbit shift, from two-component X2C with Boettger's screening, in a split-valence basis, with 30% exact and 70% non-collinear Slater exchange, whose spin part is scaled where a transition metal's spin would otherwise change. In tests that scaling itself lowered a state by up to 0.14 eV (2% of an ionisation energy), and which states had it isn't recorded. The shift can also miss much of a degenerate level's lowering, which matters most in small radicals of heavy metals. Adiabatic values and thresholds are for 0 K, with the same unscaled zero-point energies. Vertical ones have none. An affinity is positive where the anion lies below the neutral.", "neutrals_whose_search_was_refined_in_PBE0-D3(BJ)_in_dft": ["TiCl3(OAc)", "TiCl3", "OAc"]}, "checks_against_measurements": ["On 24 measured vertical ionisation energies of transition metals' compounds (d⁰ and d¹⁰ halides and oxides, metallocenes and two carbonyls), ωB97M-V is off by a mean of 0.22 eV (2.3%), which passes the limit of 5% that was set beforehand, as do its trends. It had no case like this one, so this counts as unchecked.", "On 23 measured adiabatic ionisation energies of transition metals' compounds (small oxides, carbonyls, Cp compounds and three monofluorides), ωB97M-V is off by a mean of 0.22 eV (2.9%), which passes the limit of 5% that was set beforehand, as do its trends. It had no case like this one, so this counts as unchecked.", "On 36 measured adiabatic electron affinities of transition metals' compounds (mostly oxides and carbonyls, with only two halides), ωB97M-V is off by a mean of 0.20 eV (9.8%), which passes the limit of 12% that was set beforehand, as do its trends. It had no case like this one, so this counts as unchecked.", "On 14 measured vertical detachment energies (two thirds of them of metal halides' closed-shell anions), ωB97M-V is off by a mean of 0.13 eV (2.7%), but that is too few to judge. It gave no value for 1 more. Its mean signed error is -2.0%, and its largest is 0.22 eV. Its differences between related molecules are 17% off, and 5 of the 5 that are clearly not zero have the right sign. The other methods' mean errors are PBE0-D3(BJ) 11.1% on 14, r²SCAN-D4 15.0% on 14, B2GP-PLYP-D3(BJ) 5.4% on 14, CCSD(T) 1.2% on 14.", "On 16 measured thresholds of dissociative ionisation (of halomethanes, three hydrides and three carbonyls), ωB97M-V is off by a mean of 0.25 eV (2.1%), which passes the limit of 3% that was set beforehand, as do its trends. It had no case like this one, so this counts as unchecked.", "Vertical affinities and the other thresholds have no check of their own."], "check_of_the_search": "120 of these molecules, of up to 25 atoms, were drawn at random and calculated again from other starts, with twice the search. Of 63 main-group ones, 59 kept their ionisation energies and adiabatic affinity within 0.05 eV (about 0.5% of an ionisation energy), and in 1 a value changed by over 0.2 eV or only one search found the ion. Of 57 with a transition metal, 54 kept their ionisation energies and adiabatic affinity within 0.05 eV (about 0.5% of an ionisation energy), and in none a value changed by over 0.2 eV or only one search found the ion.", "check_in_a_second_code": "Psi4 1.11 repeated ωB97M-V's single points for 56 small molecules drawn at random, from its own first guess and with no search for the electronic state. Of 99 adiabatic ionisation energies and affinities, 88 agree within 0.02 eV (about 0.2% of an ionisation energy, or 1% of an affinity), and 9 differ by over 0.1 eV. In 8 of those Psi4's total energies are the higher, as they would be if it stopped in a higher state. The median difference is 0.3 meV. ", "doubts": ["Some of these results are doubtful; see the notes after them."], "ionisation": {"vertical_ionisation_energy": {"eV": {"ωB97M-V": 11.16, "PBE0-D3(BJ)": 10.83, "r²SCAN-D4": 10.56, "B2GP-PLYP-D3(BJ)": 11.1, "CCSD(T)": 11.18}, "agreement": "They agree on its sign, and span 0.62 eV (6% of ωB97M-V's).", "of_which_eV": {"spin–orbit": -0.01}}, "adiabatic_ionisation_energy": {"eV": {"ωB97M-V": 10.22, "PBE0-D3(BJ)": 10.04, "r²SCAN-D4": 10.02, "B2GP-PLYP-D3(BJ)": 10.23, "CCSD(T)": 10.32}, "agreement": "They agree on its sign, and span 0.30 eV (3% of ωB97M-V's).", "of_which_eV": {"zero-point": -0.01, "spin–orbit": 0.0}}, "the_ion's_relaxation_from_the_neutral's_structure_in_ωB97M-V_eV": -0.94, "the_orbital_that_is_emptied_in_ωB97M-V": {"percent_on": {"Cl 3p": 99}, "rms_radius_Å": 2.1, "without_that_electron_it_is_a": "doublet"}}, "attachment": {"vertical_electron_affinity": {"eV": {"ωB97M-V": 2.32, "PBE0-D3(BJ)": 2.11, "r²SCAN-D4": 1.74, "B2GP-PLYP-D3(BJ)": 1.94, "CCSD(T)": 2.06}, "agreement": "They agree on its sign, and span 0.58 eV (25% of ωB97M-V's).", "of_which_eV": {"spin–orbit": 0.0}}, "adiabatic_electron_affinity": {"eV": {"ωB97M-V": 2.9, "PBE0-D3(BJ)": 2.62, "r²SCAN-D4": 2.24, "B2GP-PLYP-D3(BJ)": 2.48, "CCSD(T)": 2.55}, "agreement": "They agree on its sign, and span 0.66 eV (23% of ωB97M-V's).", "of_which_eV": {"zero-point": 0.03, "spin–orbit": 0.0}}, "anion's_vertical_detachment_energy": {"eV": {"ωB97M-V": 3.38, "PBE0-D3(BJ)": 3.08, "r²SCAN-D4": 2.59, "B2GP-PLYP-D3(BJ)": 2.9, "CCSD(T)": 3.02}, "agreement": "They agree on its sign, and span 0.79 eV (23% of ωB97M-V's).", "of_which_eV": {"spin–orbit": 0.0}}, "the_ion's_relaxation_from_the_neutral's_structure_in_ωB97M-V_eV": -0.55, "the_extra_electron's_orbital_in_the_relaxed_anion_in_ωB97M-V": {"percent_on": {"Ti 3d": 75, "Cl 3p": 15, "beyond the free atoms' filled and partly filled shells": 8}, "rms_radius_Å": 1.3, "without_that_electron_it_is_a": "singlet"}}, "breaking": {"a_threshold_is": "The least energy that an electron has to bring, for two parts at rest in their lowest forms. An ion can appear later than that, since no barrier or rate of breaking is calculated, and attachment happens only at the molecule's resonances, which aren't calculated either. A negative threshold means that the step gives out energy. To break a bond into neutrals or an ion pair, an electron usually has to excite the molecule first, which can take several eV more than the energy given. Only the breaks that are listed were calculated, and another, such as one within a ligand or the loss of H2 or HX, may need less.", "breaks": [{"parts": [{"species": "TiCl2(OAc)", "name": "(acetato)dichlorotitanium", "spins": {"TiCl2(OAc)": "doublet", "TiCl2(OAc)⁺": "singlet", "TiCl2(OAc)⁻": "triplet"}, "in_ωB97M-V_eV": {"adiabatic ionisation energy": 8.12, "adiabatic electron affinity": 1.49}}, {"species": "Cl", "name": "chlorine atom", "spins": {"Cl": "doublet", "Cl⁺": "triplet", "Cl⁻": "singlet"}, "in_ωB97M-V_eV": {"adiabatic ionisation energy": 12.99, "adiabatic electron affinity": 3.59}}], "thresholds": [{"bond dissociation energy at 0 K": "TiCl3(OAc) → TiCl2(OAc) + Cl", "eV": {"ωB97M-V": 3.03, "PBE0-D3(BJ)": 3.22, "r²SCAN-D4": 3.65, "B2GP-PLYP-D3(BJ)": 3.4, "CCSD(T)": 3.36}, "agreement": "They agree on its sign, and span 0.62 eV (20% of ωB97M-V's).", "of_which_eV": {"zero-point": -0.05, "spin–orbit": -0.04}}, {"dissociative ionisation": "e⁻ + TiCl3(OAc) → TiCl2(OAc)⁺ + Cl + 2 e⁻", "eV": {"ωB97M-V": 11.15, "PBE0-D3(BJ)": 11.12, "r²SCAN-D4": 11.19, "B2GP-PLYP-D3(BJ)": 11.19, "CCSD(T)": 11.22}, "agreement": "They agree on its sign, and span 0.10 eV (1% of ωB97M-V's).", "of_which_eV": {"zero-point": -0.04, "spin–orbit": -0.04}, "dissociation_energy_of_TiCl3(OAc)⁺_into_these_in_ωB97M-V_eV": 0.93}, {"dissociative ionisation": "e⁻ + TiCl3(OAc) → TiCl2(OAc) + Cl⁺ + 2 e⁻", "eV": {"ωB97M-V": 16.02, "PBE0-D3(BJ)": 16.19, "r²SCAN-D4": 16.68, "B2GP-PLYP-D3(BJ)": 16.29, "CCSD(T)": 16.26}, "agreement": "They agree on its sign, and span 0.66 eV (4% of ωB97M-V's).", "of_which_eV": {"zero-point": -0.05, "spin–orbit": -0.01}, "dissociation_energy_of_TiCl3(OAc)⁺_into_these_in_ωB97M-V_eV": 5.8}, {"dissociative attachment": "e⁻ + TiCl3(OAc) → TiCl2(OAc)⁻ + Cl", "eV": {"ωB97M-V": 1.54, "PBE0-D3(BJ)": 1.88, "r²SCAN-D4": 2.5, "B2GP-PLYP-D3(BJ)": 2.05, "CCSD(T)": 2.11}, "agreement": "They agree on its sign, and span 0.96 eV (62% of ωB97M-V's).", "of_which_eV": {"zero-point": -0.09, "spin–orbit": -0.04}, "dissociation_energy_of_TiCl3(OAc)⁻_into_these_in_ωB97M-V_eV": 4.44}, {"dissociative attachment": "e⁻ + TiCl3(OAc) → TiCl2(OAc) + Cl⁻", "eV": {"ωB97M-V": -0.56, "PBE0-D3(BJ)": -0.3, "r²SCAN-D4": 0.08, "B2GP-PLYP-D3(BJ)": -0.11, "CCSD(T)": -0.16}, "agreement": "They disagree on its sign, and span 0.64 eV (114% of ωB97M-V's).", "of_which_eV": {"zero-point": -0.05, "spin–orbit": 0.0}, "dissociation_energy_of_TiCl3(OAc)⁻_into_these_in_ωB97M-V_eV": 2.35}, {"ion pair": "e⁻ + TiCl3(OAc) → TiCl2(OAc)⁺ + Cl⁻ + e⁻", "eV": {"ωB97M-V": 7.56, "PBE0-D3(BJ)": 7.6, "r²SCAN-D4": 7.62, "B2GP-PLYP-D3(BJ)": 7.69, "CCSD(T)": 7.7}, "agreement": "They agree on its sign, and span 0.14 eV (2% of ωB97M-V's).", "of_which_eV": {"zero-point": -0.04, "spin–orbit": 0.0}}]}, {"parts": [{"species": "TiCl3", "name": "titanium trichloride", "spins": {"TiCl3": "doublet", "TiCl3⁺": "singlet", "TiCl3⁻": "triplet"}, "in_ωB97M-V_eV": {"adiabatic ionisation energy": 9.18, "adiabatic electron affinity": 2.18}}, {"species": "OAc", "name": "the neutral radical of the acetato ligand", "spins": {"OAc": "doublet", "OAc⁺": "singlet", "OAc⁻": "singlet"}, "in_ωB97M-V_eV": {"adiabatic ionisation energy, to OAc⁺ (rearranged)": 7.61, "adiabatic electron affinity": 3.23}, "notes": ["OAc⁺ has 1 stretched or broken C–C bond (2.47 Å) and 1 new C–O contact at a bonding distance (1.56 Å).", "In the search's def2-SVP, the lowest form with the neutral's bonds is a triplet 3.3 eV higher, which may not be a minimum."]}], "thresholds": [{"bond dissociation energy at 0 K": "TiCl3(OAc) → TiCl3 + OAc", "eV": {"ωB97M-V": 3.9, "PBE0-D3(BJ)": 3.85, "r²SCAN-D4": 4.05, "B2GP-PLYP-D3(BJ)": 4.21, "CCSD(T)": 4.33}, "agreement": "They agree on its sign, and span 0.48 eV (12% of ωB97M-V's).", "of_which_eV": {"zero-point": -0.14, "spin–orbit": 0.0}}, {"dissociative ionisation": "e⁻ + TiCl3(OAc) → TiCl3⁺ + OAc + 2 e⁻", "eV": {"ωB97M-V": 13.07, "PBE0-D3(BJ)": 12.83, "r²SCAN-D4": 12.72, "B2GP-PLYP-D3(BJ)": 12.97, "CCSD(T)": 13.18}, "agreement": "They agree on its sign, and span 0.46 eV (4% of ωB97M-V's).", "of_which_eV": {"zero-point": -0.12, "spin–orbit": 0.0}, "dissociation_energy_of_TiCl3(OAc)⁺_into_these_in_ωB97M-V_eV": 2.86}, {"dissociative ionisation": "e⁻ + TiCl3(OAc) → TiCl3 + OAc⁺ (rearranged) + 2 e⁻", "eV": {"ωB97M-V": 11.51, "PBE0-D3(BJ)": 11.73, "r²SCAN-D4": 12.06, "B2GP-PLYP-D3(BJ)": 11.83, "CCSD(T)": 11.97}, "agreement": "They agree on its sign, and span 0.55 eV (5% of ωB97M-V's).", "of_which_eV": {"zero-point": -0.05, "spin–orbit": 0.0}, "dissociation_energy_of_TiCl3(OAc)⁺_into_these_in_ωB97M-V_eV": 1.29}, {"dissociative attachment": "e⁻ + TiCl3(OAc) → TiCl3⁻ + OAc", "eV": {"ωB97M-V": 1.72, "PBE0-D3(BJ)": 1.81, "r²SCAN-D4": 2.21, "B2GP-PLYP-D3(BJ)": 2.21, "CCSD(T)": 2.37}, "agreement": "They agree on its sign, and span 0.65 eV (38% of ωB97M-V's).", "of_which_eV": {"zero-point": -0.17, "spin–orbit": 0.0}, "dissociation_energy_of_TiCl3(OAc)⁻_into_these_in_ωB97M-V_eV": 4.62}, {"dissociative attachment": "e⁻ + TiCl3(OAc) → TiCl3 + OAc⁻", "eV": {"ωB97M-V": 0.67, "PBE0-D3(BJ)": 0.83, "r²SCAN-D4": 1.18, "B2GP-PLYP-D3(BJ)": 1.05, "CCSD(T)": 1.08}, "agreement": "They agree on its sign, and span 0.51 eV (76% of ωB97M-V's).", "of_which_eV": {"zero-point": -0.11, "spin–orbit": 0.0}, "dissociation_energy_of_TiCl3(OAc)⁻_into_these_in_ωB97M-V_eV": 3.57}, {"ion pair": "e⁻ + TiCl3(OAc) → TiCl3⁻ + OAc⁺ (rearranged) + e⁻", "eV": {"ωB97M-V": 9.33, "PBE0-D3(BJ)": 9.69, "r²SCAN-D4": 10.23, "B2GP-PLYP-D3(BJ)": 9.83, "CCSD(T)": 10.02}, "agreement": "They agree on its sign, and span 0.90 eV (10% of ωB97M-V's).", "of_which_eV": {"zero-point": -0.07, "spin–orbit": 0.0}}]}], "notes": ["In ωB97M-V the lowest dissociative ionisation here is e⁻ + TiCl3(OAc) → TiCl2(OAc)⁺ + Cl + 2 e⁻, at 11.15 eV. It's the lowest in the other methods too.", "In ωB97M-V the lowest dissociative attachment here is e⁻ + TiCl3(OAc) → TiCl2(OAc) + Cl⁻, at -0.56 eV. It's the lowest in the other methods too."]}, "structures": [{"species": "TiCl3(OAc)", "spin": "singlet", "in_ωB97X-D3(BJ)": {"parts": [{"part": "Ti", "count": 1, "Hirshfeld_charge_e": 0.48}, {"part": "Cl", "count": 2, "distances_Å": {"Ti–Cl": 2.167}, "Hirshfeld_charge_e": -0.12}, {"part": "Cl", "count": 1, "distances_Å": {"Ti–Cl": 2.184}, "Hirshfeld_charge_e": -0.14}, {"part": "OAc", "count": 1, "distances_Å": {"Ti–O": [1.992, 2.109]}, "Hirshfeld_charge_e": -0.09}], "angles_degrees": {"Cl–Ti–Cl": [102, 103, 113], "Cl–Ti–O": [89, 92, 93, 120, 121, 153], "O–Ti–O": [63]}, "zero_point_energy_eV": 1.535, "atoms_Å": "Ti 0.000 0.000 0.000; Cl 0.127 -1.905 -1.025; Cl -1.451 1.094 -1.211; Cl 1.788 1.205 -0.223; O 0.682 -0.827 1.817; C -0.378 -0.423 2.357; C -0.713 -0.653 3.789; O -1.191 0.208 1.582; H 0.153 -1.038 4.323; H -1.068 0.278 4.232; H -1.531 -1.377 3.835"}}, {"species": "TiCl3(OAc)⁺", "spin": "doublet", "⟨S²⟩_in_ωB97M-V": 0.76, "starts_relaxed": {"by the learned potential": 24, "by DFT": 3}, "in_ωB97X-D3(BJ)": {"parts": [{"part": "Ti", "count": 1, "Hirshfeld_charge_e": 0.59, "Hirshfeld_spin": -0.01}, {"part": "Cl", "count": 1, "distances_Å": {"Ti–Cl": 2.104}, "Hirshfeld_charge_e": 0.03, "Hirshfeld_spin": 0.0}, {"part": "Cl", "count": 2, "distances_Å": {"Ti–Cl": 2.281}, "Hirshfeld_charge_e": 0.12, "Hirshfeld_spin": 0.5}, {"part": "OAc", "count": 1, "distances_Å": {"Ti–O": [1.94, 1.944]}, "Hirshfeld_charge_e": 0.14, "Hirshfeld_spin": 0.0}], "angles_degrees": {"Cl–Ti–Cl": [69, 112], "Cl–Ti–O": [96, 111, 137], "O–Ti–O": [67]}, "zero_point_energy_eV": 1.522, "atoms_Å": "Ti 0.000 0.000 0.000; Cl -0.762 -1.716 -0.950; Cl 0.144 1.774 -1.427; Cl 2.171 0.408 -0.574; O 0.362 -0.351 1.878; C -0.707 0.295 2.196; C -1.191 0.430 3.579; O -1.324 0.791 1.178; H -0.358 0.363 4.277; H -1.751 1.359 3.689; H -1.874 -0.408 3.765"}}, {"species": "TiCl3(OAc)⁻", "spin": "doublet", "⟨S²⟩_in_ωB97M-V": 0.75, "starts_relaxed": {"by the learned potential": 24, "by DFT": 2}, "in_ωB97X-D3(BJ)": {"parts": [{"part": "Ti", "count": 1, "Hirshfeld_charge_e": 0.32, "Hirshfeld_spin": 0.9}, {"part": "Cl", "count": 2, "distances_Å": {"Ti–Cl": 2.296}, "Hirshfeld_charge_e": -0.33, "Hirshfeld_spin": 0.03}, {"part": "Cl", "count": 1, "distances_Å": {"Ti–Cl": 2.309}, "Hirshfeld_charge_e": -0.34, "Hirshfeld_spin": 0.02}, {"part": "OAc", "count": 1, "distances_Å": {"Ti–O": [2.064, 2.234]}, "Hirshfeld_charge_e": -0.32, "Hirshfeld_spin": 0.03}], "angles_degrees": {"Cl–Ti–Cl": [105, 111], "Cl–Ti–O": [90, 91, 92, 120, 151], "O–Ti–O": [61]}, "zero_point_energy_eV": 1.501, "atoms_Å": "Ti 0.000 0.000 0.000; Cl -2.050 -1.018 0.190; Cl -0.313 2.118 0.865; Cl 1.531 -0.980 1.402; O 0.601 0.813 -1.799; C 0.790 -0.331 -2.344; C 1.258 -0.385 -3.774; O 0.575 -1.361 -1.676; H 0.502 0.080 -4.412; H 2.178 0.194 -3.874; H 1.423 -1.417 -4.081"}}], "notes_on_the_results": {"doubts": ["ωB97M-V is 0.69 eV from CCSD(T) for e⁻ + TiCl3(OAc) → TiCl3⁻ + OAc⁺ (rearranged) + e⁻ (and over 0.35 eV for the adiabatic electron affinity, the anion's vertical detachment energy and 6 more thresholds), so the main value is unsure.", "CCSD(T) is unsure, since its triples move it by 1.03 eV for e⁻ + TiCl3(OAc) → TiCl2(OAc)⁻ + Cl (and over 0.6 eV for the vertical electron affinity, the adiabatic electron affinity, the anion's vertical detachment energy and 6 more thresholds)."]}, "run_times": ["ωB97X-D3(BJ) relaxations of a neutral species, with its vibrations, and its single points in four functionals and with spin–orbit coupling, and its ions at that structure, its Hartree–Fock orbitals and its dipole in small fields, in PySCF, 2 runs (10 to 11 atoms): 1,797 to 2,574 s each on 8 vCPUs (AMD EPYC, Intel Xeon).", "CCSD(T) in a quadruple-zeta basis, in PySCF, 12 runs (10 to 11 atoms): 697 to 11,576 s each on 32 vCPUs (AMD EPYC, Intel Xeon).", "search over the ions' shapes, conformers and spins, with the learned potential OrbMol-v2, 4 runs (4 to 11 atoms): 21 to 53 s each on 4 vCPUs (AMD EPYC).", "ωB97X-D3(BJ) relaxations of a cation, with its vibrations, and its single points in four functionals and with spin–orbit coupling, in PySCF, 3 runs (10 to 11 atoms): 694 to 1,353 s each on 8 vCPUs (AMD EPYC).", "ωB97X-D3(BJ) relaxations of an anion, with its vibrations, and its single points in four functionals and with spin–orbit coupling, in PySCF, 2 runs (10 to 11 atoms): 2,454 to 2,817 s each on 8 vCPUs (AMD EPYC).", "search over shapes, conformers and spins, with the learned potential OrbMol-v2 (10 atoms): 22 s on 4 vCPUs (AMD EPYC).", "ωB97X-D3(BJ) relaxations of a neutral species, with its vibrations, and its single points in four functionals and with spin–orbit coupling, and its ions at that structure, its Hartree–Fock orbitals and its dipole in small fields, in PySCF, 3 runs (1 to 7 atoms): 20 to 705 s each on 4 vCPUs (AMD EPYC).", "CCSD(T) in a quadruple-zeta basis, in PySCF, 3 runs (1 atoms): 6 to 10 s each on 4 vCPUs (AMD EPYC).", "ωB97X-D3(BJ) relaxations of a cation, with its vibrations, and its single points in four functionals and with spin–orbit coupling, in PySCF, 3 runs (1 to 7 atoms): 14 to 594 s each on 4 vCPUs (AMD EPYC).", "ωB97X-D3(BJ) relaxations of an anion, with its vibrations, and its single points in four functionals and with spin–orbit coupling, in PySCF, 3 runs (1 to 7 atoms): 13 to 838 s each on 4 vCPUs (AMD EPYC).", "CCSD(T) in a quadruple-zeta basis, in PySCF, 6 runs (4 atoms): 82 to 571 s each on 16 vCPUs (AMD EPYC, Intel Xeon).", "CCSD(T) in a quadruple-zeta basis, in PySCF, 3 runs (7 atoms): 28 to 250 s each on 8 vCPUs (AMD EPYC)."]}